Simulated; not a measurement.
{"formula": "Cs3KCd2Br8", "space_group": "P-3m1", "property": "relaxed structure and formation energy", "method": {"name": "r²SCAN+rVV10", "program": "dft"}, "notes": ["A learned potential took the relaxation's first steps, and DFT finished it. No distortion of lower symmetry was looked for, except any that an order of spins or orbitals brings, so the crystal may be unstable against one.", "The hull is built from a list of measured and predicted phases of these elements, in the same method. Most of those were relaxed by a learned potential and then loosely by DFT, which in a few left the potential's cell as it was.", "A label such as Cs1 counts that element's sites, in the structure's order.", "The formation energy is relative to bcc Cs, bcc K, hcp Cd and solid Br₂.", "Our list of phases has no other structure of this formula, so none was compared.", "The gap of a halide in r²SCAN+rVV10 is typically 25 to 35% too narrow, by our tests."], "structure": {"cell": {"a": 7.952, "c": 10.267}, "sites": [["Cs", "1a", 0, 0, 0], ["Cs", "2d", "1/3", "2/3", 0.397], ["K", "1b", 0, 0, 0.5], ["Cd", "2d", "1/3", "2/3", 0.8179], ["Br", "2d", "1/3", "2/3", 0.0634], ["Br", "6i", 0.1658, 0.8342, 0.6993]], "relaxed_in": "r²SCAN+rVV10", "before_relaxation": {"source": "a calculated one from the Alexandria database", "space_group": "P-3m1", "cell": {"a": 8.331, "c": 10.41}, "sites": [["Cs", "1a", 0, 0, 0], ["Cs", "2d", "1/3", "2/3", 0.3876], ["K", "1b", 0, 0, 0.5], ["Cd", "2d", "1/3", "2/3", 0.8059], ["Br", "2d", "1/3", "2/3", 0.0519], ["Br", "6i", 0.1681, 0.8319, 0.6959]]}}, "values": {"formation_energy_eV_per_atom": -1.578, "energy_above_hull_meV_per_atom": 69, "cohesive_energy_eV_per_atom": 2.85, "band_gap_eV": 4.02, "gap_is_direct": true, "least_direct_gap_eV": 4.02, "density_g_per_cm3": 3.84, "volume_Å3_per_atom": 40.16, "magnetic_order": "none", "dimensions_of_bonding": 3, "is_polar": false, "nearest_neighbours_Å": {"Cd–Br": 2.52, "K–Br": 3.07, "Cs–Br": 3.42}, "neighbours": {"Cs1": "6 Br at 3.84 Å", "Cs2": "10 Br (1 at 3.42, 3 at 3.87 and 6 at 4.10 Å)", "K": "6 Br at 3.07 Å [KBr₆ octahedron, angles 80 to 100°]", "Cd": "4 Br (1 at 2.52 and 3 at 2.61 Å) [CdBr₄ tetrahedron, angles 100 to 118°]", "Br1": "1 Cd at 2.52 Å and 1 Cs at 3.42 Å", "Br2": "1 Cd at 2.61 Å, 1 K at 3.07 Å and 4 Cs (1 at 3.84, 1 at 3.87 and 2 at 4.10 Å)"}, "lowest_mixture_of_other_formulas": [{"formula": "CsCdBr3", "space_group": "P6_3/mmc", "share_of_atoms": 0.714, "formation_energy_eV_per_atom": -1.498, "structure_is_from": "the Materials Project"}, {"formula": "CsBr", "space_group": "Pm-3m", "share_of_atoms": 0.143, "formation_energy_eV_per_atom": -2.06, "structure_is_from": "the Materials Project"}, {"formula": "KBr", "space_group": "Fm-3m", "share_of_atoms": 0.143, "formation_energy_eV_per_atom": -1.979, "structure_is_from": "the Materials Project"}], "energy_above_that_mixture_meV_per_atom": 69}, "notes_on_the_results": {"notes": ["No moments survive from a start with parallel spins.", "The band gap is direct, at Γ."], "on_the_method": {"known_error": "On compounds with a large volume per atom in our tests, it missed measured formation enthalpies by 0.06 eV per atom and volumes by 1.7% on average. Its competing phases and elements may have used any of our builds. Put on one zero, their energies agreed within 0.13 meV per atom in nine of ten, but about one magnetic run in fifty ended in another state."}}, "run_times": {"relaxation_and_ground_state": ["The learned potential PET-MAD, first guess at the structure, which DFT may not use (14 atoms): 15 s on 4 vCPUs (AMD EPYC).", "r²SCAN+rVV10 single point (14 atoms, 18 k-points, spin-polarised): 16 s on 4 vCPUs (Intel Xeon).", "r²SCAN+rVV10 relaxation (14 atoms, 18 k-points, 6 steps): 27 s on 4 vCPUs (Intel Xeon).", "r²SCAN+rVV10 relaxation (14 atoms, 100 k-points, 2 steps): 7 s on 16 vCPUs (Intel Xeon).", "r²SCAN+rVV10 single point with band energies (14 atoms, 18 k-points, bands at 29 k-points): 7 s on 16 vCPUs (Intel Xeon).", "r²SCAN+rVV10 single point with band energies (14 atoms, 18 k-points, bands at 3 k-points): 13 s on 4 vCPUs (Intel Xeon).", "Together these used 8.5 vCPU-minutes."]}}